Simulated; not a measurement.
{"formula": "KPb2LaCl8", "space_group": "Pmmm", "property": "Bader charges", "method": {"name": "r²SCAN+rVV10, with Bader's analysis of the density", "program": "our DFT code", "known_error": "In our tests on over 100 crystals, our DFT code's and VASP's mean charges of an element differed by 0.01 e in the median, and by about 0.3 e at most, in perchlorates, where our DFT code's match a calculation with all the electrons."}, "notes": ["A Bader charge is not an oxidation state: in a salt it's usually smaller, and in an alloy it also counts how the atoms share the space.", "Our own script averages the atoms' charges, and gives any maximum of the density on a bond between two like atoms of a non-metal or metalloid to those atoms.", "The values leave out spin–orbit coupling.", "The remaining notes are on the crystal's structure and ground state.", "Without spin–orbit coupling, the gap in r²SCAN+rVV10 of a halide of Tl or Pb is typically about 10% too narrow.", "With spin–orbit coupling a gap in r²SCAN+rVV10 is usually too narrow, so it needn't be nearer the real one than the gap without."], "caution": "The crystal's structure or ground state is in some doubt; see the notes after the results.", "values": {"mean_charges_e": {"K": 0.86, "Pb": 1.38, "La": 2.15, "Cl": -0.72}, "mean_basin_volumes_Å3": {"K": 19.6, "Pb": 23.8, "La": 20.6, "Cl": 30.4}}, "structure": {"cell": {"a": 4.95, "b": 7.017, "c": 9.814}, "sites": [["K", "1a", 0, 0, 0], ["Pb", "2t", 0.5, 0.5, 0.2339], ["La", "1c", 0, 0, 0.5], ["Cl", "2o", 0.5, 0.2618, 0], ["Cl", "2p", 0.5, 0.2335, 0.5], ["Cl", "4u", 0, 0.2516, 0.2666]], "relaxed_in": "r²SCAN+rVV10", "starting_structure": "a calculated one from the Alexandria database"}, "ground_state": {"method": "r²SCAN+rVV10", "program": "our DFT code", "energy_above_hull_meV_per_atom": 47, "magnetic_order": "none"}, "notes_on_the_results": {"notes": ["The basins leave out 3% of the cell, where the density is under 0.001 electrons per bohr³.", "The remaining notes are on the crystal's structure and ground state.", "The crystal's relaxation moved far from the starting structure.", "The crystal's relaxation began in space group P2/m with 12 atoms in the primitive cell, and ended within 0.03 Å of the higher symmetry of space group Pmmm."]}, "run_times": {"this_property": ["Our DFT code, r²SCAN+rVV10 single point with Bader charges (12 atoms, 108 k-points): 43 s on 4 vCPUs (Intel Xeon)."]}}